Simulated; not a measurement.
{"formula": "CeCoOSe2", "space_group": "C2/m", "property": "relaxed structure and formation energy", "method": {"name": "r²SCAN", "program": "dft", "known_error": "On magnetic metals in our tests, it missed measured formation enthalpies by 0.08 eV per atom and volumes by 2% on average. Its competing phases and elements may have used any of our builds. Put on one zero, their energies agreed within 0.13 meV per atom in nine of ten, but about one magnetic run in fifty ended in another state."}, "notes": ["A learned potential took the relaxation's first steps, and DFT finished it. No distortion of lower symmetry was looked for, except any that an order of spins or orbitals brings, so the crystal may be unstable against one.", "The hull is built from a list of measured and predicted phases of these elements, in the same method. Most of those were relaxed by a learned potential and then loosely by DFT, which in a few left the potential's cell as it was.", "In our tests the cohesive energies of 22 transition metals missed by 0.4 eV per atom on average, and a compound carries its elements' errors in proportion.", "The states at the Fermi level are averaged over about 0.1 eV.", "A label such as Co1 counts that element's sites, in the structure's order.", "Our list of phases has no other structure of this formula, so none was compared.", "r²SCAN leaves the 4f electron of trivalent Ce at the Fermi level, which can make an insulator a metal. A partly filled 4f shell has several states in r²SCAN, and a calculation can end in one that is up to 0.1 eV per atom above the lowest.", "Without a U, r²SCAN can turn an insulating sulfide or selenide with moments into a metal, as r²SCAN did GaV₄S₈ in our tests, though most such metals had no gap in HSE06 either.", "r²SCAN can give a metal moments that are too large, or that the real one lacks, and can choose the wrong order.", "The moment on Ce is the spin alone, without the orbital moment, which opposes the spin and is usually larger."], "values": {"formation_energy_eV_per_atom": -1.794, "energy_above_hull_meV_per_atom": 66, "cohesive_energy_eV_per_atom": 5.11, "band_gap_eV": 0.0, "states_at_fermi_level_per_eV_per_atom": 0.55, "unenhanced_sommerfeld_coefficient_mJ_per_K2_per_mol_of_atoms": 1.3, "density_g_per_cm3": 7.07, "volume_Å3_per_atom": 17.53, "magnetic_order": "antiferromagnetic", "kind_of_order_is_decided_in_this_method": true, "net_moment_μB_per_formula_unit": 0.0, "dimensions_of_bonding": 3, "is_polar": false, "nearest_neighbours_Å": {"Co–O": 2.02, "Ce–O": 2.29, "Co–Se": 2.43}, "neighbours": {"Ce": "3 O (2 at 2.29 and 1 at 2.34 Å) and 6 Se at 3.09 to 3.16 Å [1 more Se at 3.92 Å]", "Co1": "6 Se (2 at 2.43 and 4 at 2.45 Å) [CoSe₆ octahedron, angles 77 to 103°]", "Co2": "2 O at 2.02 Å (180° apart) and 4 Se at 2.63 Å [CoO₂Se₄ octahedron, angles 86 to 94°]", "O": "1 Co at 2.02 Å and 3 Ce (2 at 2.29 and 1 at 2.34 Å)", "Se1": "3 Co (1 at 2.43 and 2 at 2.63 Å) and 3 Ce (1 at 3.09 and 2 at 3.16 Å)", "Se2": "2 Co at 2.45 Å (103° apart) and 3 Ce (1 at 3.12 and 2 at 3.15 Å)"}, "shortest_distances_of_other_pairs_Å": {"Ce–Co": 3.39, "Ce–Ce": 3.73, "Co–Co": 3.83}, "lowest_mixture_of_other_formulas": [{"formula": "Ce4O4Se3", "space_group": "Pbam", "share_of_atoms": 0.55, "formation_energy_eV_per_atom": -3.111, "structure_is_by_analogy": true}, {"formula": "Co3Se4", "space_group": "Fd-3m", "share_of_atoms": 0.35, "formation_energy_eV_per_atom": -0.339, "structure_is_from": "the Materials Project"}, {"formula": "CoSe", "space_group": "F-43m", "share_of_atoms": 0.1, "formation_energy_eV_per_atom": -0.304, "structure_is_by_analogy": true}], "energy_above_that_mixture_meV_per_atom": 66}, "structure": {"cell": {"a": 11.182, "b": 3.834, "c": 8.18, "beta": 91.07}, "sites": [["Ce", "4i", 0.2291, 0, 0.3057], ["Co", "2a", 0, 0, 0], ["Co", "2d", 0, 0.5, 0.5], ["O", "4i", 0.3261, 0, 0.5619], ["Se", "4i", 0.0472, 0, 0.711], ["Se", "4i", 0.3639, 0, 0.9748]], "relaxed_in": "r²SCAN", "before_relaxation": {"source": "a calculated one, made by putting other elements into a structure from the Materials Project or the Crystallography Open Database and relaxing it with the learned potential PET-OMat", "space_group": "C2/m", "cell": {"a": 11.152, "b": 3.858, "c": 8.172, "beta": 91.78}, "sites": [["Ce", "4i", 0.2241, 0, 0.3044], ["Co", "2a", 0, 0, 0], ["Co", "2d", 0, 0.5, 0.5], ["O", "4i", 0.3261, 0, 0.5634], ["Se", "4i", 0.0523, 0, 0.7143], ["Se", "4i", 0.3621, 0, 0.9739]]}}, "notes_on_the_results": {"notes": ["Through its 3 O and 6 Se, Ce shares faces with 2 Ce and 2 Co, edges with 4 Ce and 4 Co, and corners with 4 Ce and 4 Co. Through its 6 Se, Co1 shares faces with 2 Ce, edges with 4 Ce and 2 Co, and corners with 4 Ce and 4 Co (Co–Se–Co 126°). Through its 2 O and 4 Se, Co2 shares faces with 2 Ce, edges with 4 Ce and 2 Co, and corners with 4 Ce and 4 Co (Co–Se–Co 126°).", "The formation energy is relative to fcc Ce, ferromagnetic fcc Co (lower in r²SCAN than its usual form), O₂ molecules and trigonal Se.", "The Ce₄O₄Se₃ in the mixture lies 59 meV per atom below a measured form, which is in space group Amm2 (COD 4305044)."]}, "run_times": {"relaxation_and_ground_state": ["r²SCAN single point, 2 runs (10 atoms): 14 s (240 k-points, light settings) and 30 s (48 k-points, spin-polarised) on 4 vCPUs (Intel Xeon).", "r²SCAN single point, 17 runs (spin-polarised): from 15 s (10 atoms, 240 k-points, light settings) to 99 s (20 atoms, 120 k-points, light settings) on 16 vCPUs (Intel Xeon), summing to 8.6 min.", "r²SCAN relaxation, 2 runs (spin-polarised): 6.5 min (10 atoms, 240 k-points, 8 steps) and 8.0 min (20 atoms, 120 k-points, 4 steps) on 16 vCPUs (Intel Xeon).", "r²SCAN single point, 6 runs (spin-polarised): from 78 s (20 atoms, 120 k-points, light settings) to 7.2 min (20 atoms, 324 k-points) on 16 vCPUs (Intel Xeon), summing to 15 min.", "r²SCAN relaxation, 2 runs (10 atoms, spin-polarised): 58 s (243 k-points, 8 steps) and 77 s (540 k-points, 6 steps) on 16 vCPUs (Intel Xeon).", "r²SCAN single point with band energies (20 atoms, 324 k-points, bands at 177 k-points, spin-polarised): 9.4 min on 16 vCPUs (Intel Xeon).", "Together these used 13 vCPU-hours."]}}